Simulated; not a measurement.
{"formula": "NiIrO4", "space_group": "I4_1md", "property": "orbital make-up of the electronic states", "method": {"name": "r²SCAN+U (U = 2.4 eV on Ni), with Löwdin's projections of the states", "program": "our DFT code", "known_error": "In our tests on eleven compounds of Cr to Ni, VASP's U, which acts on other orbitals than our DFT code's, gave the d states 1 to 9 points more of the valence edge, in one made the lowest empty state another band's, and moved the d states' centre up by up to 0.4 eV and the anion's p down by up to 0.6 in the five where those were compared, while another choice of orbitals often changes a share by 10 to 60% of itself."}, "notes": ["Our DFT code projects the states on free atoms' orbitals, made orthogonal by Löwdin's method, and our own script averages over energy, so counts and shares are approximate.", "A shell's centre is the mean energy of the middle 80% of its filled states, over all its element's atoms, and its marks are the means around their 10% and 90% points. Its count includes its share of the bonds, so a formally empty shell has one too.", "What a shell has below the lowest energy that is counted, as in the 2s bands of N, O and F, is left out, so its count can be short.", "Energies are from the Fermi level, and states are counted down to −12 eV. A shell may have gaps between its marks, so its centre is a mean and needn't be a level. Weight in a distant band can pull a mark far out, and the centre too.", "The U lowers the filled states of the shell that it acts on and raises the empty ones, so these figures depend on its size.", "Densities of states are of both spins, and are converged to about 5%, except beside narrow peaks and in dips. Those at the Fermi level are averaged over about 0.1 eV, so beside a steep edge they take in its tail.", "The rest of the states lies in shells that aren't named, such as most elements' outer s, or in no orbital, as between the atoms. Most metals' empty p shells aren't projected on, so their neighbours' counts and shares take in part of that weight.", "These states are calculated without spin–orbit coupling, which would split Ir 5d.", "The remaining notes are on the crystal's structure and ground state.", "r²SCAN+U can choose the wrong magnetic order, or give one to a crystal that really has none."], "caution": "The crystal's structure or ground state is in some doubt; see the notes after the results.", "values": {"filled_shells": {"Ni 3d": {"electrons_per_atom": 8.1, "centre_eV": -3.47, "lower_mark_eV": -6.2, "upper_mark_eV": -1.5}, "Ir 5d": {"electrons_per_atom": 6.3, "centre_eV": -4.51, "lower_mark_eV": -7.9, "upper_mark_eV": -0.7}, "O 2p": {"electrons_per_atom": 4.9, "centre_eV": -4.23, "lower_mark_eV": -7.5, "upper_mark_eV": -1.1}}, "states_at_the_fermi_level_per_eV_per_atom": 0.37, "mean_states_per_eV_per_atom_in_ranges_from_the_fermi_level": {"−1.5 to 0 eV": 0.54, "−0.3 to 0 eV": 0.4, "0 to 0.3 eV": 0.34, "0 to 1.5 eV": 0.33}, "shares_at_the_fermi_level_percent": {"O 2p": 53, "Ir 5d": 35, "Ni 3d": 9, "the rest": 3}, "states_at_the_fermi_level_per_eV_per_atom_of_its_element": {"Ni 3d": 0.21, "Ir 5d": 0.78, "O 2p": 0.29}}, "structure": {"cell": {"a": 6.277, "c": 6.155}, "sites": [["Ni", "4a", 0, 0, 0], ["Ir", "4a", 0, 0, 0.4867], ["O", "8b", 0, 0.1966, 0.2486], ["O", "8b", 0, 0.1964, 0.736]], "relaxed_in": "r²SCAN+U (U = 2.4 eV on Ni)", "starting_structure": "a calculated one from the Alexandria database"}, "ground_state": {"method": "r²SCAN+U", "program": "our DFT code", "energy_above_hull_meV_per_atom": 14, "magnetic_order": "ferromagnetic"}, "notes_on_the_results": {"notes": ["Within 1.5 eV of the Fermi level the density of states, per eV and atom and averaged over about 0.1 eV, is highest (0.92) at the lower end of that range. Within 1.5 eV of the Fermi level it is lowest (0.009) at the upper end of that range.", "The remaining notes are on the crystal's structure and ground state.", "The crystal lies 14 meV per atom above another structure of this formula, one from OQMD in space group Cmmm.", "The electrons with a U may settle in several states, and this is the lowest that a search found in this cell.", "The crystal comes out as a metal with its U, which suits insulators: a U favours moments, and an order of charges or orbitals that would open a gap can be missed."]}, "run_times": {"this_property": ["Our DFT code, r²SCAN+U single point with density of states (12 atoms, 8×8×8 k-mesh, 15×15×15 k-mesh for the density of states, spin-polarised): 73 s on 16 vCPUs (AMD EPYC)."]}}